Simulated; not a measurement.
{"formula": "LiTaOsSn", "space_group": "F-43m", "property": "refractive index and optical absorption", "method": {"name": "r²SCAN with spin–orbit coupling, by independent particles, with the shift that would give HSE06's gap without the coupling, and without excitons, local fields or phonons", "program": "dft", "known_error": "In our tests it missed 15 measured gaps of compounds of Tl, Pb or Bi by 0.4 eV on average, mostly too low, and eight refractive indices were 4% too high."}, "notes": ["Each transition is smeared by 0.1 eV, which limits how well an onset is placed.", "The onsets share the error of HSE06's gap. In our tests on 13 compounds of Ru, Rh or Os without moments, to which it gave under 2.3 eV, HSE06's gap was always wider than the measured one, by 0.35 eV on average.", "The remaining notes are on the crystal's structure and ground state.", "In an intermetallic compound, boride, carbide or silicide of a transition metal, the gap in r²SCAN can be too wide as well as too narrow."], "caution": "Some of these results are doubtful; see the notes after them.", "values": {"refractive_index_at_long_wavelengths": 4.25, "electronic_permittivity": 18.1, "refractive_index_at_589_nm": 5.71, "abbe_number": null, "onset_of_direct_absorption_at_1_per_μm_eV": 1.88, "onset_above_band_gap_eV": 0.74, "onset_of_direct_absorption_at_10_per_μm_eV": 1.9, "direct_absorption_at_589_nm_per_μm": 29, "efficiency_of_an_ideal_solar_cell_0.5_μm_thick_by_direct_absorption_percent": 13.2}, "structure": {"cell": {"a": 6.32}, "sites": [["Li", "4a", 0, 0, 0], ["Ta", "4c", 0.25, 0.25, 0.25], ["Os", "4b", 0.5, 0.5, 0.5], ["Sn", "4d", 0.75, 0.75, 0.75]], "relaxed_in": "r²SCAN", "starting_structure": "a calculated one from the Open Quantum Materials Database"}, "ground_state": {"method": "r²SCAN", "program": "dft", "energy_above_hull_meV_per_atom": 20, "magnetic_order": "none"}, "notes_on_the_results": {"notes": ["Every transition is moved up by 0.35 eV, which without the coupling would make the least direct gap 2.12 eV, as in HSE06. The coupling narrows r²SCAN's least direct gap by 0.24 eV, to 1.53 eV, which the shift makes 1.88 eV. It narrows r²SCAN's band gap by 0.08 eV, and the same change turns the 1.21 eV in HSE06 into 1.13 eV.", "Up to 9 eV, the mean ε₂, smoothed by 0.1 eV, has peaks of 29 at 2.6 eV and 17 at 5.0 eV.", "Light of 589 nm lies above the direct gap, so the index there is the real part of a complex one, which we haven't tested and which can change fast with the wavelength. The index doesn't rise from 656 nm to 486, where it is 5.92 and 5.45, so it has no Abbe number.", "Sunlight (AM1.5G) offers 43.2 mA/cm² above the band gap of 1.13 eV, of which a film 500 nm thick on a mirror, with no reflection at its front, absorbs 17.6 by direct transitions. With only the radiative loss of a perfect absorber with that gap, a film's efficiency would be 13.2%. With so indirect a gap a real film also absorbs with a phonon's help, as silicon does, and could be far more efficient.", "Without the coupling, by the same functional and shift, absorption would reach 1 per μm at 2.12 eV, which is 0.91 eV above its band gap of 1.21 eV; the index at 589 nm would be 6.40; a film's efficiency would be 9.9%."]}, "run_times": {"this_property": ["r²SCAN single point (4 atoms, 5×5×5 k-mesh): 4 s on 4 vCPUs (AMD EPYC).", "HSE06 single point with band energies (4 atoms, 6×6×6 k-mesh, bands at 5 k-points): 11 s on 16 vCPUs (Intel Xeon).", "r²SCAN+SOC single point with band energies (4 atoms, 5×5×5 k-mesh, with a search for the band edges over many further k-points): 6 s on 4 vCPUs (AMD EPYC).", "r²SCAN+SOC single point with independent-particle optics (4 atoms, 432 k-points, 54,000-point k-mesh for the optics, 94 bands): 3.3 min on 16 vCPUs (Intel Xeon).", "r²SCAN single point with independent-particle optics (4 atoms, 432 k-points, 54,000-point k-mesh for the optics, 47 bands): 31 s on 16 vCPUs (Intel Xeon).", "r²SCAN single point with independent-particle optics (4 atoms, 7×7×7 k-mesh, 47 bands, k·p interpolation between the k-points): 9 s on 4 vCPUs (AMD EPYC).", "Together these used 65 vCPU-minutes."]}}